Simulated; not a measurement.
{"formula": "La(BF4)3", "space_group": "P6_3/m", "property": "large polarons", "method": {"name": "r²SCAN, by Fröhlich's model and Feynman's solution of it, from the band masses, the Born charges and the vibrations at Γ", "program": "dft", "known_error": "In our tests on six simple semiconductors and halides, the electrons' coupling lay within 20% of the value that follows from measurements in five (listed by Devreese, arXiv:cond-mat/0004497) and was half of it in CuCl (whose measured phonon we took from memory), and holes, edges of d or f bands and compounds of Pb, Bi or Po weren't tested."}, "notes": ["Here k is in the reciprocal vectors of the cell that is given.", "The remaining notes are on the crystal's structure and ground state.", "The gap of a halide in r²SCAN is typically 25 to 35% too narrow, by our tests."], "values": {"electron_frohlich_coupling": null, "electron_polaron_binding_meV": null, "electron_polaron_mass_m_e": null, "hole_frohlich_coupling": null, "hole_polaron_binding_meV": null, "hole_polaron_mass_m_e": null, "mean_longitudinal_polar_phonon_meV": 54}, "structure": {"cell": {"a": 9.113, "c": 5.895}, "sites": [["La", "2c", "1/3", "2/3", 0.25], ["B", "6h", 0.3846, 0.0935, 0.25], ["F", "6h", 0.0243, 0.4698, 0.25], ["F", "6h", 0.2161, 0.0152, 0.25], ["F", "12i", 0.1996, 0.7421, 0.5563]], "relaxed_in": "r²SCAN", "starting_structure": "a guess, made by putting other elements into another crystal's structure, and relaxing or resizing it with learned potentials"}, "ground_state": {"method": "r²SCAN", "program": "dft", "energy_above_hull_meV_per_atom": 0, "magnetic_order": "none"}, "notes_on_the_results": {"notes": ["ε∞ is 1.92 and ε₀ is 4.77, and 1/ε∞ − 1/ε₀, as a mean over directions, is 0.311. The longitudinal polar modes that screen most lie between 28 and 160 meV. One mean stands for them only roughly.", "Electrons, at Γ: their bands are flat in some direction, so they have no mass, and the model doesn't apply.", "Holes, at a point near k = (0.47, 0, 0.38): their bands are flat in some direction, so they have no mass, and the model doesn't apply."]}, "run_times": {"this_property": ["r²SCAN DFPT Γ-point phonons, permittivity and Born charges with their ground state (32 atoms, 36 k-points, further k-points of its own for the field's response): 60 s on 16 vCPUs (AMD EPYC).", "r²SCAN single point with band energies, 2 runs (32 atoms, 36 k-points): 13 s (bands at 49 k-points) and 38 s (bands at 393 k-points) on 16 vCPUs (AMD EPYC).", "r²SCAN single point with band energies (32 atoms, 36 k-points, bands at 1 k-point): 16 s on 4 vCPUs (AMD EPYC).", "Together these used 31 vCPU-minutes."]}}